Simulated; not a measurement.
{"formula": "CrHfSnO6", "space_group": "P-31c", "property": "refractive index and optical absorption", "method": {"name": "r²SCAN+U by independent particles, moved to HSE06's gap, without excitons, local fields, phonons or spin–orbit coupling", "program": "dft", "known_error": "We have no test on magnets, and in our tests on 54 other crystals with direct gaps over 1.2 eV, it missed the refractive index measured below the gap by 3% on average."}, "notes": ["HSE06 can hold up moments and open a false gap in a compound that is really a metal, as many with one d electron or a mixed valence are.", "The onsets share the error of HSE06's gap. In our tests on 44 magnetic insulators of 3d metals, HSE06 missed the measured gap, mostly an edge of absorption, by 0.7 eV on average, and was usually too wide.", "The remaining notes are on the crystal's structure and ground state.", "r²SCAN+U can choose the wrong magnetic order, or give one to a crystal that really has none."], "caution": "Some of these results are doubtful; see the notes after them.", "values": {"refractive_index_at_long_wavelengths": 2.33, "electronic_permittivity": 5.44, "refractive_index_at_589_nm": 2.89, "refractive_index_at_589_nm_by_polarisation": {"across c": 2.79, "along c": 3.08}, "birefringence_at_long_wavelengths": 0.01, "birefringence_at_589_nm": 0.29, "abbe_number": null, "onset_of_direct_absorption_at_1_per_μm_eV": 2.17, "onset_above_band_gap_eV": 0.17, "onset_of_direct_absorption_at_10_per_μm_eV": 2.27, "direct_absorption_at_589_nm_per_μm": 0, "efficiency_of_an_ideal_solar_cell_0.5_μm_thick_by_direct_absorption_percent": 17.3}, "structure": {"cell": {"a": 5.107, "c": 8.88}, "sites": [["Cr", "2c", "1/3", "2/3", 0.25], ["Hf", "2d", "2/3", "1/3", 0.25], ["Sn", "2b", 0, 0, 0], ["O", "12i", 0.0218, 0.3514, 0.1298]], "relaxed_in": "r²SCAN+U (U = 1 eV on Cr)", "starting_structure": "a calculated one from the Alexandria database"}, "ground_state": {"method": "r²SCAN+U", "program": "dft", "energy_above_hull_meV_per_atom": 147, "magnetic_order": "ferromagnetic"}, "notes_on_the_results": {"notes": ["Every transition is moved up by 1.56 eV, which makes the least direct gap 2.17 eV, as in HSE06. The band gap in HSE06 is 2.00 eV, and without phonons nothing is absorbed between the two.", "The transition across r²SCAN+U's least direct gap, at Γ, is weak: its Kane energy 2|p|²/m is 0.24 eV, as a mean over polarisations (0.36 across c and 0.00 along c). That is summed over the 2 transitions within about 0.03 eV of the lowest. No transition at that point up to 3.0 eV higher has a mean Kane energy of 1 eV. But absorption is strong just above that gap, so the transition across the least direct gap doesn't describe the edge.", "The polarisations' onsets lie close together: their spread, from where one reaches 1 per μm to where all do, is 0.07 eV.", "Up to 9 eV, the mean ε₂, smoothed by 0.1 eV, has peaks of 6.1 at 2.4 eV and 4.8 at 6.9 eV.", "The mean index doesn't rise from 656 nm to 486, where it is 2.62 and 1.56, so it has no Abbe number.", "Sunlight (AM1.5G) offers 14.7 mA/cm² above the band gap of 2.00 eV, of which a film 500 nm thick on a mirror, with no reflection at its front, absorbs 11.2 by direct transitions. With only the radiative loss of a perfect absorber with that gap, a film's efficiency would be 17.3%. That is as uncertain as the absorption near the edge.", "The shift exceeds the gap that it corrects, so the strength of the absorption near the edge is uncertain. Where that absorption is strong, the index is uncertain too, even at long wavelengths. In a magnet one shift for all transitions is crude, and those within an ion's own shell, which colour many such crystals, are missing.", "The remaining notes are on the crystal's structure and ground state.", "The gap depends on the magnetic order: on the k-points of the final runs in r²SCAN+U, an order with opposed spins at +5.5 meV per Cr has a gap about 0.3 eV wider than the given order's.", "In our tests on oxides of tetravalent or pentavalent Cr, so narrow a gap in r²SCAN with a U was typically a quarter of HSE06's. So it may be several times too narrow, though the only one that we could set against measurement was too wide."]}, "run_times": {"this_property": ["HSE06 single point with band energies (18 atoms, 48 k-points, bands at 2 k-points, spin-polarised): 49 s on 16 vCPUs (AMD EPYC).", "r²SCAN+U single point with independent-particle optics (18 atoms, 320 k-points, 160 bands, k·p interpolation between the k-points, spin-polarised): 52 s on 16 vCPUs (AMD EPYC).", "r²SCAN+U single point with independent-particle optics (18 atoms, 320 k-points, 1 k-point for the optics, 43 empty bands, spin-polarised): 36 s on 16 vCPUs (AMD EPYC).", "Together these used 37 vCPU-minutes."]}}